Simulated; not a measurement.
{"formula": "ZnCN2", "space_group": "I-42d", "property": "point defect", "of": {"defect": "interstitial Zn"}, "method": {"name": "r²SCAN supercell at one k-point, searched from several starting structures in PBEsol, relaxed in VASP, given its energies by single points in our DFT code, corrected for its size, and set against HSE06's band edges, with VASP's changes of energy in a larger supercell of 160 atoms", "program": "VASP 6.6.1 for the supercells' structures, with our DFT code for their energies, our DFT code for the band edges and the permittivity, and pydefect 0.10.1 for the correction", "known_error": "This sort of defect wasn't checked systematically, but donors' levels deeper than 0.1 eV were 0.4 eV from measured ones on average, and anion vacancies' 0.6 eV; formation energies were 0.5 eV off for Schottky and Frenkel pairs, nearly all in halides, and a like calculation of neutral oxygen vacancies was 0.8 eV off; those tests had no larger supercell. All those tests but the oxygen vacancies' had VASP's energies for the supercells, and not our DFT code's. The cells weren't relaxed again in our DFT code, which would usually change the energies only slightly."}, "notes": ["Charges from +2 to 0 were calculated, in a supercell of 64 atoms whose images lie 10.3 Å apart. There, at one mean-value k-point, away from Γ, VASP relaxed 15 defect structures with PBEsol, and then, with r²SCAN, the best at each charge that the defect held. A relaxation stops, often at its first step in the second functional, once it is predicted to gain under 4 meV more in the first or 8 meV in the second, and that gain is counted. One that runs out of steps may have up to 50 meV left. The size correction (after Kumagai and Oba) uses a static permittivity of 5.7 to 8.7 by axis.", "Only its likeliest places were calculated, so a lower one may have been missed. Only the nearest neighbours are listed, so longer bonds may be left out. HSE06 often makes so wide a gap too narrow, by a few tenths of an eV or, in the widest, by over 2 eV, so levels may lie further from one edge or both than is given, and one just inside the true gap may be missed. The edges' error also passes into the formation energies of charged states, and of those with a shallow or localised carrier.", "The remaining notes are on the crystal's structure and ground state.", "The gap in r²SCAN is typically 20 to 30% too narrow, by our tests."], "caution": "Some of these results are doubtful; see the notes after them.", "structure": {"cell": {"a": 8.786, "c": 5.411}, "sites": [["Zn", "8d", 0.0464, 0.25, 0.125], ["C", "8d", 0.5685, 0.25, 0.125], ["N", "16e", 0.0723, 0.6912, 0.4202]], "relaxed_in": "r²SCAN", "starting_structure": "a measured one from the Crystallography Open Database"}, "values": {"host_band_gap_eV": 4.9, "stable_charges": [2, 0], "further_charges_may_be_stable": true, "transition_levels": [{"charges": "+2/0", "above_valence_band_eV": 2.73, "below_conduction_band_eV": 2.17}], "formation_energy_with_fermi_level_at_valence_band_top_eV": {"+2": -2.77, "+1": 0.82, "0": 2.7}, "formation_energy_with_fermi_level_in_mid_gap_eV": 2.13, "growth_for_these_energies": {"chemical_potentials_from_elements_at_0_K_eV": {"Zn": 0.0}, "in_equilibrium_with": ["elemental C", "elemental Zn"]}}, "ground_state": {"method": "r²SCAN", "program": "our DFT code", "energy_above_hull_meV_per_atom": 0, "magnetic_order": "none"}, "notes_on_the_results": {"notes": ["Aligned by the mean electrostatic potential, HSE06's valence-band top lies 0.58 eV below r²SCAN's, and its conduction-band bottom 0.44 eV above r²SCAN's, whose gap is 3.89 eV with the supercell's settings. Unless it is said below, a deep level stays put while those edges move, so its depth changes by that edge's shift.", "The formation energies and levels are from single points in our DFT code with r²SCAN, at the same k-point, on the structures that VASP relaxed: the perfect cell's and the defect's at charges of +2, +1 and 0. The elements' energies are our DFT code's too, as the chemical potentials are. The structures, the spins, the orbitals that decide which states count and the changes in the larger supercell are VASP's. So are r²SCAN's own gap and band edges above.", "With r²SCAN, VASP also relaxed the states that are stable or nearly so in a larger supercell, of 160 atoms whose images lie 13.6 Å apart, and corrected them likewise. That changed their energies by +0.41 eV at +2, +0.01 eV at +1 and +0.02 eV at 0. The results include those changes, while the structures and any other state's energy are the first cell's. Counting from the valence-band top, the first cell alone gave (+2/0) at 2.93 eV. A still larger cell might move (+2/0) and the formation energy by up to as much again, either way.", "The level (+2/0) takes more than one electron at once (negative U), and there the charge +1 lies 0.86 eV higher.", "At a charge of +2, it has 4 N at 2.00 Å, and 4 Zn atoms have moved 1.0 Å away from it. At a charge of 0, it has 4 C at 2.69 Å, 8 N at 2.83 to 3.02 Å and 4 Zn at 2.95 Å.", "By these energies the crystal can't form from N₂ at 1000 K and 1 bar (−1.03 eV for N), so the growth that needs the least of that gas is taken, whether or not it is the best.", "No run was made at a negative charge, since the search stops where PBEsol shows no level of the defect's own for more electrons, so such a state isn't ruled out.", "With the Fermi level less than 1.39 eV above the valence-band top its energy is below zero, so it would form until it had pushed the Fermi level back.", "The remaining notes are on the crystal's structure and ground state.", "Learned potentials relaxed some other structures of this formula and put them higher, and DFT didn't calculate them, so one may still be lower."]}, "run_times": {"this_property": ["Our DFT code, r²SCAN single point, 5 runs: from 4 s (16 atoms, 45 k-points) to 69 s (64 atoms, 1 k-point) on 4 vCPUs, summing to 3.3 min.", "Our DFT code, HSE06 single point with band energies (16 atoms, 45 k-points, bands at 4 k-points): 52 s on 16 vCPUs (AMD EPYC).", "Our DFT code, r²SCAN single point with band energies (16 atoms, 6×6×6 k-mesh, bands at 4 k-points): 13 s on 4 vCPUs (AMD EPYC).", "Our DFT code, r²SCAN DFPT Γ-point phonons, permittivity and Born charges with their ground state (16 atoms, 45 k-points, further k-points of its own for the field's response): 22 s on 16 vCPUs (AMD EPYC).", "pydefect, finite-size charge corrections, 13 runs: 2 to 3 s each on 4 vCPUs, summing to 30 s.", "Its runs, timed or not, include those on the perfect crystal, and any on an element, but not those behind its hull of competing phases."]}}